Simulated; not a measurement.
{"material": "amorphous Ti₀.₆Ca₀.₄O₁.₆ on monolayer MoS₂", "family": "amorphous insulators on monolayer channels", "design": {"channel": "MoS2", "host": "Ti", "guest": "Ca", "share": 0.4, "nitrogen": 0}, "what": "band alignment of amorphous Ti₀.₆Ca₀.₄O₁.₆ and monolayer MoS₂, as the mean of 15 stacks", "method": "A stack is periodic, with one perfect trigonal prismatic sheet of 12 formula units between the two faces of a film of the insulator. The film was melted and quenched alone by the learned potential PET-MAD, with every mass set to 25 u, and four hydrogens on each face, which extra anions balance (two H₂O in an oxide). Restraints kept it within 21 Å, the anions apart, and each hydrogen on an anion near its face. That potential, with D3's dispersion, laid the sheet on the film and set the stack's height. Then r²SCAN+rVV10 relaxed its atoms for up to about eight steps at Γ, and r²SCAN at one other k-point lined up the sheet and the film's middle by the potentials at their atoms. The insulator's edges are medians over 6 cells of the glass alone, which PET-MAD quenched and r²SCAN relaxed. They are from PBE0 with 1/ε∞ of exact exchange, in one snapshot of PET-MAD's zero-point and 300 K vibrations. The sheet is cut from the 2H crystal, as r²SCAN+rVV10 relaxes that. Its edges are the free sheet's in HSE06, each moved as spin–orbit coupling moves r²SCAN's. The code is our DFT code, but for the crystal, the spin–orbit shifts and the glass's ε∞, which are VASP's. The optical permittivity is from r²SCAN in VASP.", "check_against_measurements": {"summary": "This method failed its check, against 20 barriers for holes by photoemission on MoS₂ and WS₂ of one or more layers. A change of insulator was 1.31 eV off (root mean square), where 0.5 was allowed and predicting no change gives 1.28. The values were 1.0 eV off, and the worst, one each of TiO₂ and ZnO, 2.5 eV. Three changes of channel on silica were 0.95 eV off, against 0.57. Six conduction edges by internal photoemission were from 0.4 eV too low to 1.4 eV too high. These figures are from before hydrogen was tethered to the anions in the melt. The channel's gap, which the barrier for electrons subtracts, is unchecked, as are the density, the permittivity and the bonds.", "properties": {}}, "caveats": ["The barriers rest on the dipoles of the film's faces, which the potential and the assumed amount of hydrogen set, and the standard errors leave that out. The potential feels no long-range field, and nothing keeps a film unpolarised. So a stack's barriers are for the film's middle, between faces whose own can differ by 2 eV. An insulator that is grown on a sheet may meet it quite differently, and its screening of the sheet's gap isn't included.", "A stack has a gap if r²SCAN gives it over 0.3 eV at its one k-point. The others are averaged in, and the mean is unsound if they are the majority.", "By our own rule, a cell is partly crystallised if its cations' strongest Bragg peak is over half a perfect crystal's. Glassy ones have 0.15 to 0.4 of it, and some lie between.", "The hybrid's gaps of these glasses can miss those of real films by about 2 eV either way. Silica's is 9.9 eV against a measured 8.9 (Afanas'ev and Stesmans, 2000).", "The quick quench leaves defects in some films, such as molecules of water, or silicon with under four anions."], "against_photoemission": "This very pair wasn't compared. In the check's TiO₂ on monolayer MoS₂, the barrier for holes is within 0.1 eV of one group's measured value. In the check's TiO₂ on multilayer MoS₂, the barrier for holes is 2.49 eV above one group's measured value. Those two groups' measurements conflict by about 2.5 eV, once the calculated change with thickness is allowed for. This design may miss by another amount.", "percent_of_stacks_with_a_gap": 100.0, "channel_gap_ev": 2.088, "values": {"electron_barrier_ev": 2.148, "hole_barrier_ev": 1.252, "insulator_gap_ev": 5.488, "density_g_cm3": 3.216, "optical_permittivity": 3.808}, "standard_errors_of_sampling": {"electron_barrier_ev": 0.087, "hole_barrier_ev": 0.081, "insulator_gap_ev": 0.058, "density_g_cm3": 0.039, "optical_permittivity": 0.055}, "standard_deviation_between_stacks_ev": 0.294, "with_the_glass_edges_from": {"r2scan": {"electron_barrier_ev": 1.229, "hole_barrier_ev": 0.314}, "hse06": {"electron_barrier_ev": 1.786, "hole_barrier_ev": 0.988}, "dielectric_dependent_pbe0_at_rest": {"electron_barrier_ev": 2.229, "hole_barrier_ev": 1.458}}, "partly_crystallised_but_counted_with_the_rest": {"stacks": "0 of 15", "cells_of_the_glass": "0 of 6"}, "estimate_for_four_sheets": {"how": "No such stack was calculated. Four free sheets' edges are placed by the potentials at their outermost sheet's atoms, in the monolayer's line-up. They are from a 6×6 k-mesh, which can widen the gap by about 0.1 eV.", "electron_barrier_ev": 2.156, "hole_barrier_ev": 1.792, "channel_gap_ev": 1.541}, "definitions": "The barrier for holes is the channel's valence edge less the insulator's, and that for electrons is the insulator's conduction edge less the channel's. By our own rule, the glass's valence edge passes over one filled level for every 20 anions, which in oxides usually puts it 0.2 to 0.7 eV under the highest, and with nitrogen can put it further. Its conduction edge passes over up to as many empty levels that are spread over fewer than ten atoms.", "run_times": ["r²SCAN and HSE06 on the channel in our DFT code, 2 runs (3 to 12 atoms): 8 to 30 s each on 16 vCPUs (AMD EPYC, Intel Xeon).", "melt, quench and vibrations of the glass with PET-MAD, 6 runs (104 atoms): 1,650 to 1,858 s each on 4 vCPUs (AMD EPYC).", "r²SCAN relaxation of the glass in our DFT code, 6 runs (104 atoms): 216 to 1,390 s each on 16 vCPUs (AMD EPYC, Intel Xeon).", "levels of the glass in our DFT code, once with HSE06 and twice with dielectric-dependent PBE0, 6 runs (104 atoms): 281 to 527 s each on 16 vCPUs (AMD EPYC, Intel Xeon).", "melt and quench of the film with PET-MAD, 16 runs (129 atoms): 1,978 to 2,831 s each on 4 vCPUs (AMD EPYC).", "relaxation of the sheet on the film with PET-MAD and D3, 16 runs (165 atoms): 422 to 698 s each on 4 vCPUs (AMD EPYC).", "r²SCAN+rVV10 relaxation of the stack in our DFT code, 15 runs (165 atoms): 76 to 164 s each on 16 vCPUs (AMD EPYC, Intel Xeon).", "r²SCAN+rVV10 relaxation of the stack in our DFT code, with no result as it stopped with an error, 2 runs: 243 to 334 s each on 16 vCPUs (AMD EPYC)."]}